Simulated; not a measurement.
{"series": "F as an interstitial at the grain boundaries of CoAl (CsCl type)", "what_changes": "the boundary", "about": "These values are gathered from the members' own records, and the series may have further members that aren't given here. A pair of members is compared in the methods that have both. The methods disagree on it if two put it in opposite orders, each by more than any stated margin, and it's otherwise too close to tell if one is within that margin. Signs are counted likewise. A percentage is null where the mean size is within the margin. Agreement between methods doesn't show that they're right.", "quantities": [{"quantity": "segregation energy, in eV: the guest's lowest form at the boundary less its lowest in the bulk, so negative where it's bound", "methods_and_checks": ["A guest is kept to its named sort of site, in the bulk too, though it may prefer another. In our tests on 6 cases in conducting compounds, twice the area moved the lowest segregation energy by 0.03 eV on average (3% of the mean size, and at most 0.05 eV), and the change in the work of separation by 0.02 eV on average (2% of the mean size, and at most 0.03 eV). Harder searches on other potentials found a form over 0.05 eV lower, in the bulk or at the boundary, in 1 of 20 random cases, and on the faces in 1 of 20. The wider cells were of NiAl, RuAl and TiN, the searches were in those, ZrN and TaN, and neither had a silicide or an antisite. An added guest in a conducting compound has many forms. Too few measurements could be compared to pass or fail our segregation energies in conducting compounds. Against the only one, a loosely measured free energy in NiAl, r²SCAN bound the guest too strongly, by 438% of the measured size."], "members": [{"member": "Σ3 (112)[1-10] symmetric tilt boundary"}, {"member": "Σ5 (310)[001] symmetric tilt boundary"}, {"member": "Σ9 (221)[1-10] symmetric tilt boundary"}]}, {"quantity": "change in the ideal work of separation, in eV for each guest, when the boundary is parted into two free faces, with the guest in its lowest form on or just under either face", "methods_and_checks": ["A guest is kept to its named sort of site, in the bulk too, though it may prefer another. In our tests on 6 cases in conducting compounds, twice the area moved the lowest segregation energy by 0.03 eV on average (3% of the mean size, and at most 0.05 eV), and the change in the work of separation by 0.02 eV on average (2% of the mean size, and at most 0.03 eV). Harder searches on other potentials found a form over 0.05 eV lower, in the bulk or at the boundary, in 1 of 20 random cases, and on the faces in 1 of 20. The wider cells were of NiAl, RuAl and TiN, the searches were in those, ZrN and TaN, and neither had a silicide or an antisite. An added guest in a conducting compound has many forms. Too few measurements could be compared to pass or fail our changes to cohesion in conducting compounds. r²SCAN had the right sign for 0 of 2 guests that mechanical tests find to strengthen NiAl's boundaries, or for 2 of 2 with the guest left where the cut finds it. No other compound was checked."], "members": [{"member": "Σ3 (112)[1-10] symmetric tilt boundary"}, {"member": "Σ5 (310)[001] symmetric tilt boundary"}, {"member": "Σ9 (221)[1-10] symmetric tilt boundary"}]}]}